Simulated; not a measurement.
{"film": "amorphous Sn–Zn oxide (Sn:Zn = 1:1)", "defect": "one H in an oxygen vacancy", "series": "Single H atoms in oxygen vacancies in amorphous Sn–Zn oxide (Sn:Zn = 1:1), from site to site", "method": "Plane-wave PAW DFT in our DFT code, at the one k-point (¼, ¼, ¼) and at the film's own fixed lattice. r²SCAN found the structures, with the middle of a smooth cutoff at 330 eV in the searches and then at 540 eV. HSE06, DD-PBE0 and HISS are single points at those structures, at 510 eV. DD-PBE0 has 1/ε∞ = 0.263 of exact exchange, by the film's calculated ε∞, and HISS is a double range-separated hybrid. An even number of electrons was relaxed without spin, and then tested for a lower magnetic state in r²SCAN, but in the hybrids only at saddles with a narrow gap. \"HSE06, relaxed\" is no single point, but has each structure converged again in HSE06. At each charge DFT relaxed starting structures about the site, and for a full shell that stayed there a learned potential proposed more. The lowest form at the site was taken, which needn't be the lowest in the cell. Where hops were searched, it then settled, step by step, into any lower minimum that it reaches with its electrons kept, either over less than 0.2 eV or, if that minimum is no hop away, by a way no higher than its lowest hop. Values are for the settled form unless they say otherwise. Only forms with the H on metal were searched, and a hydroxyl beside trapped electrons may lie lower, as one did by 1.1 eV in r²SCAN in a cell of amorphous SnO₂. Further electrons count as the defect's if a metal within 4.2 Å of the H has a good share of them, so their trap may be a new bond beside it. Some starts at −1 moved metals, an O or the H by 1 to 3 Å to make room for one, and how fast such a form arises is unknown. The learned potential followed up only the first round of those starts, and only where that gave a new or lower form. A formation energy has the Fermi level at the conduction edge, counts O from ½O₂ and H from ½H₂ at rest, and has Kumagai and Oba's correction for a charge's images. A level (q/q′) is the Fermi level at which those charges tie. Levels are counted from the same method's conduction edge in the perfect cell, with its atoms at rest, so a negative one is in the gap and a positive one in the band. That edge is at Γ, from a 2×2×2 mesh. Electrons that spread over more than a quarter of the atoms are the band's, and give no value. Atoms' shares and charges, lengths and harmonic wavenumbers are r²SCAN's. A free energy adds the ideal gas and three modes for each atom that comes or goes, and no other change in the film's vibrations or edges. To see whether the glass itself had relaxed, each full shell's form was undone, with any missing O put back in the best of up to 25 holes. A form one hop away wasn't, and may include such a gain. It's the end of one of the lowest few hops, and others may end lower. A metal counts as bonded to O and to H within 2.6 and 2.35 Å for Sn and 2.5 and 2.25 Å for Zn. A bond to O is broken or made if it passes that by 0.15 Å on both sides. Coordinates are in Å from the O, the vacant site, the H or the middle of two H.", "film's_making": "The film is modelled by 6 cubic and periodic cells of 155 atoms, with no surface and no hydrogen of their own. They're fully oxidised (Sn at +4, Zn at +2), so no cation dopes them, and they have no carriers. A learned potential cooled each from a melt, at 30 K/ps from 1,900 to 700 K, at no pressure. Its cations began mixed at random, and cells so small can't show whether they would separate. r²SCAN relaxed the cells to zero pressure, though a cube keeps a shear stress, mostly of 1 to 2 GPa, and aged them: it put a vacancy (neutral, and +2) or a proton at each O, or a hydride beside each metal atom, relaxed, undid that and relaxed again, and kept forms that were over 0.04 eV lower with no O–O or metal–metal bond. A wider search can still find lower ones. A sputtered or ALD film isn't made so, and its structure may differ.", "known_errors": "A random sample of defects was repeated, across some tens of amorphous oxides of In or Sn with various other cations. At the same structures, 34 r²SCAN levels differed in VASP by 0.03 eV, and 70 formation energies by 0.05 (root mean squares; 2 and 4% of the gap). From each method's conduction edge, 136 levels lay on average 0.53 eV higher in r²SCAN than in the RPA with G₀W₀'s edge, and 0.38 higher in HSE06 (20 and 14% of G₀W₀'s gap). DD-PBE0's and HISS's differed from the RPA's by 2 and 4% of it (root mean squares), though their gaps are 19 and 23% wider. None of those was a one-electron level, or that of a hydroxyl's own search. The following tests are of the same methods in amorphous In–Ga–Zn oxides, and not in this film. At 34 sites r²SCAN's search was repeated with twice the effort and another seed. Of their 60 forms, 49 kept their energy within 0.05 eV. Seven came out lower, by up to 0.4 eV (about 30% of r²SCAN's gap), and four higher, by up to 0.75. Forms in five compositions were relaxed again in cells eight times as large, in r²SCAN at the lower cutoff and with no new search. Some bare vacancies then gave their electrons to the band, and fell by 0.4 to 1.5 eV (30% of r²SCAN's gap or more), so the small cell can hold forms that a film wouldn't. They were all three neutral ones whose filled level lay within 0.3 eV of the conduction edge, three of 13 from there to 0.7, and seven of nine at +1 within 0.6, but none of 13 deeper forms. With electrons kept at the defect, 39 levels moved by 0.05 eV (root mean square; 4% of that gap), and 81 formation energies by 0.06, but 20 others, in which more than five atoms move over 0.5 Å, by 0.18 (15%). Those tests were made before starts that rearrange the film were added at −1. With about twice the starts, that form's energy then stayed within 0.05 eV at 11 of 16 sites, fell at two, by up to 0.7 eV (about half of r²SCAN's gap), and rose at three, by up to 0.5. In cells eight times as large, 20 forms with two electrons trapped beside one H were relaxed again too. Five of the nine whose filled level lay over r²SCAN's conduction edge or within 0.3 eV of it gave them to the band, but none of 11 deeper ones. With their electrons kept, their levels moved by 0.05 eV (root mean square; 3% of r²SCAN's gap).", "lab_check": "Nothing that this method gives for defects in this film has been checked against measurements. Against six measured amorphous oxides with Sn or Mg, HSE06's gaps were on average 31% too narrow, and HISS's and DD-PBE0's 12 and 15% off (root mean squares). What follows is of the same method in oxides of In, Ga and Zn alone. We found no measured thermodynamic level or formation energy of this defect in an amorphous film, so those and their trends with composition are unchecked. In crystalline ZnO, r²SCAN makes H on an O site a shallow donor, as is observed. Five of hydrogen's harmonic wavenumbers in crystalline ZnO and In₂O₃ were 5.3% from measured ones in r²SCAN (root mean square, with the stretches' anharmonicity taken out), which just misses our bar of 5%. This defect's two were 8% low and 5% high. HSE06's gap of amorphous InGaZnO₄ is 21% under measured ones, and DD-PBE0's and HISS's are 8 to 9% over.", "cell": {"atoms": "Sn31 Zn31 O93", "side_Å": 12.5, "film's_density_g/cm³": 6.2}, "site": "cell 1, site 131 (Sn2Zn), an O that was chosen at random, apart from its cell's others", "that_O_in_the_perfect_film": {"its_metals_(and_how_many_O_each_has)": "Zn at 1.95 Å (4 O), Sn at 2.08 Å (6 O), Sn at 2.09 Å (6 O)", "Bader_charge_e": -1.3, "electron's_potential_energy_over_the_mean_at_O_eV": -0.22, "atoms_within_3.5_Å_xyz": "O 0.00 0.00 0.00; Zn 0.64 0.76 1.68; Sn -1.32 0.96 -1.28; Sn 0.51 -2.03 0.00; O 0.71 -1.80 2.03; Zn -2.46 0.50 1.71; O -2.38 -0.74 -1.74; O -1.35 -2.76 0.17; O -2.55 1.82 0.30; O -0.27 0.72 -3.07; O 0.32 -2.50 -1.96; O -0.64 2.86 -1.30; O 0.73 2.77 1.48; O 2.53 -2.01 -0.25; O -1.07 1.10 2.89; O 2.70 0.21 -2.09"}, "cell's_gap_eV": {"r²SCAN": 1.24, "HSE06": 2.35, "DD-PBE0": 3.18, "HISS": 3.27, "HSE06, relaxed": 2.45}, "calculated_static_permittivity_in_the_correction": 13.5, "charges": [{"charge": "+1", "starting_structures": "27", "hydrogen_is": "H on metal", "hydrogen": [{"nearest_O_Å": 2.888, "its_metals": "Zn at 1.87 Å (4 O), Sn at 1.93 Å (5 O)", "Bader_charge_e": -0.46}], "from_the_chosen_site_Å": 0.39, "film's_change": {"furthest_move": "Sn by 0.50 Å"}, "atoms_within_3.5_Å_xyz": "H 0.00 0.00 0.00; Zn 0.69 0.29 1.71; Sn -1.20 0.73 -1.32; O 0.90 2.33 1.44; O -2.47 1.52 0.25; O 0.83 -2.06 1.89; Sn 0.75 -2.87 0.02; O -0.51 2.60 -1.34; O -2.21 -0.99 -1.78; Zn -2.50 0.19 1.66; O -1.00 0.73 2.78; O -0.10 0.44 -3.08; O -1.22 -3.03 0.10", "H's_wavenumbers_cm⁻¹": [1194, 784, 656], "formation_energy_eV": {"r²SCAN": 3.54, "HSE06": 3.57, "DD-PBE0": 3.95, "HISS": 4.22, "HSE06, relaxed": 3.62}, "of_which_the_images'_correction_in_r²SCAN_eV": 0.1, "a_lower_form_one_hop_away": {"hop": "from H on metal to a hydroxyl", "barrier_in_r²SCAN_eV": 1.8, "formation_energy_eV": {"r²SCAN": 2.87, "HSE06": 2.85, "DD-PBE0": 3.24, "HISS": 3.64, "HSE06, relaxed": 2.9}, "notes": ["This site's list of hops leaves it out, as its search keeps only one for each place and each highest saddle.", "As an exception, this one was undone too, in r²SCAN at the lower cutoff, which showed no gain of the film's own of over 0.05 eV."]}, "to_add_for_a_free_energy_eV": {"for its O, against 0.2 bar of O₂": {"100 °C": -0.38}, "for its H, against 0.05 bar of H₂": {"100 °C": 0.28, "250 °C": 0.4}, "note": "Those two gases can't be in equilibrium together. In H₂, water sets a far lower potential for O, which wasn't calculated."}}, {"charge": "0", "starting_structures": "9, of which 6 gave electrons to the conduction band", "hydrogen_is": "H on metal", "hydrogen": [{"nearest_O_Å": 2.606, "its_metals": "Zn at 1.67 Å (3 O), Sn at 2.03 Å (5 O)", "Bader_charge_e": -0.45}], "trapped_electrons": {"of_the_highest_filled_level": "Sn with 5 O has 27% (and gains 0.58 e)"}, "from_the_chosen_site_Å": 1.68, "film's_change": {"furthest_move": "Sn by 0.47 Å"}, "trapped_electrons'_Kohn–Sham_level_eV": {"r²SCAN": 0.04, "HSE06": -0.48, "DD-PBE0": -1.24, "HISS": -1.06, "HSE06, relaxed": -0.55}, "formation_energy_eV": {"r²SCAN": 4.81, "HSE06": 4.75, "DD-PBE0": 4.79, "HISS": 5.14, "HSE06, relaxed": 4.74}}, {"charge": "−1", "starting_structures": "88, of which 35 gave electrons to the conduction band, 7 trapped their charge elsewhere in the film and 2 went to another place or bonding", "hydrogen_is": "H on metal", "hydrogen": [{"nearest_O_Å": 2.571, "its_metals": "Zn at 1.73 Å (3 O), Sn at 1.87 Å (5 O)", "Bader_charge_e": -0.47}], "trapped_electrons": {"of_the_highest_filled_level": "Sn with 4 O has 15% (and gains 0.80 e), Sn with 5 O has 9% (and gains 0.47 e)", "closest_of_those_metals": "Sn–Sn at 3.15 Å, against 3.73 in the perfect film"}, "from_the_chosen_site_Å": 1.94, "film's_change": {"furthest_move": "Sn by 0.54 Å", "move_over_0.5_Å": "1 Sn"}, "atoms_within_3.5_Å_xyz": "H 0.00 0.00 0.00; Zn -0.85 -0.03 1.50; Sn 1.50 0.65 -0.91; O -0.98 1.94 1.37; O 1.09 -0.83 -2.25; O 2.64 -0.38 0.38; Sn -1.31 -2.48 -0.25; O 0.63 -0.40 2.73; O 1.82 2.21 0.34; O 0.46 1.76 -2.30; O 0.71 -2.99 -0.24; Zn 2.38 0.72 1.95; Zn 2.27 -2.23 0.64; O -2.32 1.81 -1.42; Sn -3.00 -0.10 -1.44; O -1.02 -2.61 1.89", "H's_wavenumbers_cm⁻¹": [1534, 904, 648], "trapped_electrons'_Kohn–Sham_level_eV": {"r²SCAN": -0.6, "HSE06": -1.27, "DD-PBE0": -2.04, "HISS": -1.91, "HSE06, relaxed": -1.29}, "formation_energy_eV": {"r²SCAN": 4.99, "HSE06": 4.7, "DD-PBE0": 4.38, "HISS": 4.76, "HSE06, relaxed": 4.64}, "of_which_the_images'_correction_in_r²SCAN_eV": 0.09, "to_add_for_a_free_energy_eV": {"for its O, against 0.2 bar of O₂": {"100 °C": -0.38}, "for its H, against 0.05 bar of H₂": {"100 °C": 0.31}, "note": "Those two gases can't be in equilibrium together. In H₂, water sets a far lower potential for O, which wasn't calculated."}}], "level_(+1/−1)_from_the_conduction_edge_eV": {"r²SCAN": 0.72, "HSE06": 0.56, "DD-PBE0": 0.22, "HISS": 0.27, "HSE06, relaxed": 0.51}, "that_level_with_the_lower_forms_one_hop_away_eV": {"r²SCAN": 1.06, "HSE06": 0.92, "DD-PBE0": 0.57, "HISS": 0.56, "HSE06, relaxed": 0.87}, "stable_charge_at_the_conduction_edge,_before_any_hop": {"r²SCAN": "+1", "HSE06": "+1", "DD-PBE0": "+1", "HISS": "+1", "HSE06, relaxed": "+1"}, "those_methods_agree_on_it": true, "formation_energy_of_this_site's_vacancy_with_no_H,_before_any_settling_elsewhere,_by_charge_eV": {"+2": {"r²SCAN": 4.49, "HSE06": 4.69, "DD-PBE0": 5.44, "HISS": 5.83, "HSE06, relaxed": 4.8}, "0": {"r²SCAN": 4.15, "HSE06": 3.99, "DD-PBE0": 4.03, "HISS": 4.42, "HSE06, relaxed": 4.01}}, "energy_of_filling_it_from_H₂,_for_each_H,_with_electrons_at_the_conduction_edge_eV": {"from charge 0 to +1": {"r²SCAN": -0.61, "HSE06": -0.42, "DD-PBE0": -0.09, "HISS": -0.2, "HSE06, relaxed": -0.39}, "from charge +2 to +1": {"r²SCAN": -0.95, "HSE06": -1.12, "DD-PBE0": -1.5, "HISS": -1.6, "HSE06, relaxed": -1.18}}, "notes": ["At charge 0, in r²SCAN, HSE06 and relaxed HSE06, the highest filled level lies over the conduction edge or within 0.6 eV of it, so in a larger cell the band may take its electrons.", "At charge −1, a start whose charge was trapped further off, and so doesn't count as this defect's, lay 0.2 eV lower in the search.", "At charge −1, a start in which the vacancy or its H went to another place or bonding lay 0.8 eV lower in the search."], "note_on_the_runs": "A run of rough relaxations has up to four, with the time of all and the steps of the longest.", "run_times": ["rough r²SCAN relaxations of a search, in our DFT code, 45 runs (155 atoms): 62 to 1,219 s each on 4 vCPUs (AMD EPYC, Intel Xeon).", "relaxations with a learned potential, and not DFT, 3 runs (155 atoms): 6 s each on one shared H100.", "r²SCAN relaxation and single point, in our DFT code, 5 runs (155 atoms): 158 to 1,122 s each on 8 vCPUs (AMD EPYC, Intel Xeon).", "single points in HSE06, DD-PBE0, HISS, with the search for lower states, in our DFT code, 5 runs (155 atoms): 38 to 156 s each on one H100.", "HSE06 relaxation and single point, in our DFT code, 5 runs (155 atoms): 21 to 66 s each on one H100.", "r²SCAN force constants by finite differences, in our DFT code, 3 runs (155 atoms): 161 to 385 s each on 8 vCPUs (AMD EPYC).", "the molecule O₂ in each method, in our DFT code (2 atoms): 215 s on 8 vCPUs (AMD EPYC).", "the molecule H₂ in each method, in our DFT code (2 atoms): 148 s on 8 vCPUs (AMD EPYC).", "r²SCAN saddle search and single point, in our DFT code (155 atoms): 184 s on 8 vCPUs (AMD EPYC).", "single points in r²SCAN, HSE06, DD-PBE0, HISS, with the search for lower states, in our DFT code (155 atoms): 123 s on one H100.", "single points in HSE06, with the search for lower states, in our DFT code (155 atoms): 35 s on one H100."]}